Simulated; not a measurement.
{"formula": "BeAs2", "space_group": "C2/c", "property": "point defect", "of": {"defect": "C on As's site", "site": ["As", "8f", 0.1691, 0.0627, 0.9273]}, "method": {"name": "r²SCAN supercell at one k-point, searched from several starting structures in PBEsol, corrected for its size, and set against HSE06's band edges", "program": "VASP 6.6.1, with our DFT code for the band edges and the permittivity, and pydefect 0.10.1 for the correction", "known_error": "Twenty-four acceptors' levels were 0.26 eV from measured ones on average, and mostly too deep; formation energies were 0.5 eV off for Schottky and Frenkel pairs, nearly all in halides, and a like calculation of neutral oxygen vacancies was 0.8 eV off."}, "notes": ["Charges from +1 to −1 were calculated, in a supercell of 48 atoms whose images lie 9.9 Å apart. There, at one mean-value k-point, away from Γ, VASP relaxed ten defect structures with PBEsol, and then, with r²SCAN, the best at each charge that the defect held. A relaxation stops, often at its first step in the second functional, once it is predicted to gain under 4 meV more in the first or 8 meV in the second, and that gain is counted. One that runs out of steps may have up to 50 meV left. The size correction (after Kumagai and Oba) uses a static permittivity of 11.5 to 12.0 by axis. Of three sites it is on the one that is lowest at a charge of −1, by 0.31 and 0.35 eV in PBEsol. Its other charges were started only there, and on another site its levels may differ. Of the five sites that As has, only three were calculated.", "Only the nearest neighbours are listed, so longer bonds may be left out."], "values": {"host_band_gap_eV": 1.01, "stable_charges": [0, -1], "transition_levels": [{"charges": "0/-1", "above_valence_band_eV": 0.03, "below_conduction_band_eV": 0.98, "kind": "shallow acceptor"}], "formation_energy_with_fermi_level_at_valence_band_top_eV": {"0": 2.66, "-1": 2.69}, "formation_energy_with_fermi_level_in_mid_gap_eV": 2.19, "growth_for_these_energies": {"favours_the_defect": "most", "chemical_potentials_from_elements_at_0_K_eV": {"C": 0.0, "As": -0.14}, "in_equilibrium_with": ["elemental C", "solid Be₂C from the Materials Project"]}}, "structure": {"cell": {"a": 10.694, "b": 10.692, "c": 8.369, "beta": 108.61}, "sites": [["Be", "8f", 0.0826, 0.1862, 0.0755], ["Be", "8f", 0.17, 0.4389, 0.4242], ["As", "4e", 0, 0.0746, 0.25], ["As", "4e", 0, 0.5503, 0.25], ["As", "8f", 0.0798, 0.3125, 0.5705], ["As", "8f", 0.1691, 0.0627, 0.9273], ["As", "8f", 0.2381, 0.3122, 0.2504]], "relaxed_in": "r²SCAN", "starting_structure": "a guess, made by putting other elements into another crystal's structure, and relaxing or resizing it with learned potentials"}, "ground_state": {"method": "r²SCAN", "program": "our DFT code", "energy_above_hull_meV_per_atom": 0, "magnetic_order": "none"}, "notes_on_the_results": {"notes": ["Aligned by the mean electrostatic potential, HSE06's valence-band top lies 0.23 eV below r²SCAN's, and its conduction-band bottom 0.16 eV above r²SCAN's, whose gap is 0.63 eV with the supercell's settings. Unless it is said below, a deep level stays put while those edges move, so its depth changes by that edge's shift.", "The level (0/−1) is shallow: no deeper state of its hole was found by a search that began in PBEsol, and a hydrogen-like model with a calculated band mass of 0.3 free-electron masses binds it by roughly 0.029 eV.", "At a charge of −1, it has 2 Be at 1.81 Å and 2 As at 2.02 Å, where As had 2 Be at 2.21 Å and 2 As at 2.43 Å.", "The remaining notes are on the crystal's structure and ground state.", "At its size, the gap in r²SCAN is typically 20 to 40% too narrow, by our tests, and can be under half the real one."]}, "run_times": {"this_property": ["Our DFT code, r²SCAN single point (24 atoms, 18 k-points): 17 s on 4 vCPUs (AMD EPYC).", "Our DFT code, HSE06 single point with band energies, 2 runs (24 atoms, 45 k-points): 4.1 min (bands at 2 k-points) and 4.5 min (bands at 1 k-point) on 32 vCPUs (AMD EPYC).", "Our DFT code, r²SCAN single point with band energies (24 atoms, 45 k-points, bands at 4 k-points): 12 s on 16 vCPUs (AMD EPYC).", "Our DFT code, r²SCAN DFPT Γ-point phonons, permittivity and Born charges with their ground state (24 atoms, 100 k-points, further k-points of its own for the field's response): 5.8 min on 16 vCPUs (AMD EPYC).", "pydefect, finite-size charge corrections, 9 runs: 2 s each on 4 vCPUs (Intel Xeon), summing to 18 s.", "Its runs, timed or not, include those on the perfect crystal, and any on an element, but not those behind its hull of competing phases."]}}